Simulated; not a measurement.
{"formula": "Ca3Ag2Ge4", "space_group": "C2/m", "property": "optical response and colour of a metal", "method": {"name": "r²SCAN", "program": "dft", "known_error": "In our tests on 21 metals, its reflectance near 633 nm missed the measured one by 4 percentage points in the median, but by 19 to 28 in copper, TiN and AuAl₂, and in an earlier test by 38 in VN."}, "notes": ["The spectrum is that of independent particles, without local fields or spin–orbit coupling. The free electrons' damping isn't calculated, but taken as 0.1 eV. The transitions between bands are smeared by 0.1 eV, and their lifetimes, which would smooth peaks and dips, are left out.", "A reflectance is a flat surface's at normal incidence, and the colour is that of its mirror reflection in daylight. They and ε are means over polarisations. The film is free-standing and has that mean ε, and the sunlight is AM1.5G. The sphere is far smaller than the wavelength, and a value for a range is a mean over photon energy. The dip is the lowest clear local minimum from 390 to 750 nm, and its place is only rough.", "r²SCAN puts the filled d bands of Ag too high, so any transitions from them begin too low, in a true metal by some tenths of an eV.", "The lowest plasmon is taken as the first energy at which ε₁ rises through zero with an ε₂ under 2, or under 5 if that zero is sharp. The strongest peak of energy loss can lie far higher. Over 8 eV ε₁ often grazes zero, so the plasmon can be many eV wide, and another zero could have counted. Its energy hasn't been tested against measurement."], "values": {"unscreened_plasma_energy_of_free_electrons_eV": 3.39, "least_unscreened_plasma_energy_over_polarisations_eV": 2.1, "polarisation_of_plasmon_and_onset": "in the direction in which the crystal conducts best", "lowest_plasmon_eV": 13.22, "interband_onset_eV": null, "reflectance_percent": {"450 nm": 49, "550 nm": 37, "633 nm": 42, "650 nm": 43}, "permittivity_at_633_nm": {"ε1": 4.9, "ε2": 12}, "dip_in_reflectance": {"wavelength_nm": 550, "reflectance_percent": 37}, "interband_ε2": {"0.5 eV": 29, "0.75 eV": 26, "1 eV": 17, "1.25 eV": 11, "1.5 eV": 12, "2 eV": 11, "3 eV": 17, "5 eV": 6.1}, "colour_CIELAB": {"L*": 69, "a*": 6, "b*": -9, "C*": 11}, "sunlight_absorbed_by_an_opaque_piece_percent": 53, "daylight_through_a_10_nm_film_percent": 37, "width_of_hyperbolic_range_eV": 0.0, "absorption_of_a_small_sphere_in_water_um2_per_um3": {"400 to 700 nm": 13, "700 to 1350 nm": 7.3}, "mean_interband_ε2_from_800_to_2500_nm": 18}, "structure": {"cell": {"a": 11.012, "b": 4.367, "c": 8.619, "beta": 105.88}, "sites": [["Ca", "2a", 0, 0, 0], ["Ca", "4i", 0.3726, 0, 0.306], ["Ag", "4i", 0.321, 0, 0.6525], ["Ge", "4i", 0.0793, 0, 0.4194], ["Ge", "4i", 0.288, 0, 0.943]], "relaxed_in": "r²SCAN", "starting_structure": "a calculated one from the Alexandria database"}, "ground_state": {"method": "r²SCAN", "program": "dft", "energy_above_hull_meV_per_atom": 42, "magnetic_order": "none"}, "notes_on_the_results": {"notes": ["The free electrons' plasma energy is 3.39 eV (4.1 along b, 3.6 at 12° from a and 2.1 at 28° from c). The plasmon is given for light polarised in the direction in which the crystal conducts best. That polarisation's ε₁ first rises through zero at 1.36 eV, but with an ε₂ of 14 that is too damped to count as a plasmon. The lowest zero that is sharp, or has little loss, is the plasmon at 13.22 eV.", "Up to 8 eV, the mean ε₂ of the transitions between bands has a local peak of 19 at 2.8 eV. For light polarised in the direction in which the crystal conducts best, the ε₂ of the transitions between bands is already over 1 at 0.3 eV, the lowest energy that is looked at, so no onset is given. A clear window, in which it stays under 1 just above the plasmon, is looked for only where the plasmon lies under 5 eV.", "At 633 nm, depending on the polarisation, the reflectance runs from 40 to 44%, a contrast of 4 points.", "Between 0.5 and 5 eV, a small sphere of it in water absorbs with its most prominent peak at 2.12 eV, where its cross-section for each volume is 13 μm² per μm³ and ε is 3.1 + 8.7i for the polarisation that absorbs most. By 5 eV that cross-section has risen further, to 80. The sphere's plasmon needs ε₁ near −3.5 and a small ε₂.", "From 0.57 eV to 1.37 eV, ε₁ is negative for one polarisation and positive for another, and that is the widest of several such stretches. But to count as hyperbolic it has to be larger in size than ε₂ in both, and no such range is 0.05 eV wide. Within that stretch it comes nearest at 1.08 eV, where ε is −12 + 19i at 7° from a and 7.2 + 7.2i nearly perpendicular to the ab plane."]}, "run_times": {"this_property": ["r²SCAN single point with independent-particle optics (9 atoms, 300 k-points, 136 bands, k·p interpolation between the k-points): 2.8 min on 4 vCPUs (AMD EPYC)."]}}